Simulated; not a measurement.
{"formula": "BaMgSiO4", "space_group": "P6_3", "property": "Seebeck coefficient against doping and temperature", "of": {"carriers": "holes"}, "method": {"name": "Boltzmann equation at a constant relaxation time, on HSE06's bands with spin–orbit coupling, as our own script fitted them to its levels and r²SCAN's", "program": "The DFT code and BoltzTraP2 26.3.1", "known_error": "In our only tests with gaps over 1 eV in r²SCAN, on three oxides and TiCoSb, whose gaps reach 2.2 eV, it fell short of all 14 measured coefficients, typically by a third. Our checks add no k-points between the lines that a note describes, so a value can occasionally be off by several times what they show, above all where many bands cross near an edge, as in a supercell."}, "notes": ["Each mass is that of one parabolic band with as many holes and the same conductivity or Seebeck coefficient.", "The values without an axis are for grains of all orientations side by side.", "While one sign of carrier conducts, the coefficient depends on how the relaxation time changes with energy, and not on its length. The second set of values has scattering in proportion to the density of states, which in doped crystals missed measurements by more, nearly always falling short, and sometimes had the wrong sign.", "The highest power factor is sought among the dopings of 10¹⁷ to 10²¹ per cm³ that give the coefficient the carriers' own sign, and leave the Fermi level within 0.5 eV of the gap.", "Doping only moves the Fermi level in the static crystal's bands, which is crude at 10²¹ per cm³. Phonon drag and polarons are left out, and whether the crystal can be so doped or so heated isn't calculated.", "The remaining notes are on the crystal's structure and ground state.", "The gap in r²SCAN is typically 20 to 30% too narrow, by our tests."], "caution": "Some of these results are doubtful; see the notes after them.", "values": {"net_doping_per_cm3": [1e+18, 1e+19, 1e+20, 1e+21], "seebeck_coefficient_microvolt_per_K": {"300 K": [777, 579, 380, 183], "600 K": [841, 642, 444, 247], "900 K": [880, 681, 483, 286]}, "seebeck_coefficient_with_scattering_by_density_of_states_microvolt_per_K": {"300 K": [751, 552, 354, 158], "600 K": [829, 631, 432, 237], "900 K": [878, 680, 482, 286]}, "seebeck_coefficient_by_axis_microvolt_per_K": {"a": {"300 K": [835, 636, 437, 230], "600 K": [872, 674, 476, 276], "900 K": [912, 714, 515, 318]}, "c": {"300 K": [767, 568, 370, null], "600 K": [null, null, null, null], "900 K": [null, null, null, null]}}, "conductivity_over_relaxation_time_1e18_per_ohm_m_s": {"300 K": [0.0018, 0.018, 0.18, null], "600 K": [null, null, null, null], "900 K": [null, null, null, null]}, "conductivity_over_relaxation_time_by_axis_1e18_per_ohm_m_s": {"a": {"300 K": [0.00042, 0.0042, 0.042, 0.43], "600 K": [0.00035, 0.0035, 0.035, 0.34], "900 K": [0.0003, 0.003, 0.03, 0.3]}, "c": {"300 K": [0.0047, 0.047, 0.46, null], "600 K": [null, null, null, null], "900 K": [null, null, null, null]}}, "fermi_level_below_the_valence_band_top_eV": {"300 K": [-0.19, -0.13, -0.07, -0.01], "600 K": [-0.43, -0.31, -0.19, -0.07], "900 K": [-0.68, -0.5, -0.32, -0.14]}, "conductivity_mass_in_electron_masses": {"300 K": [15, 15, 16, null], "600 K": [null, null, null, null], "900 K": [null, null, null, null]}, "seebeck_mass_in_electron_masses": {"300 K": [9.0, 9.0, 8.9, 8.3], "600 K": [7.4, 7.4, 7.3, 7.1], "900 K": [6.6, 6.6, 6.6, 6.5]}, "highest_power_factor_over_relaxation_time_1e10_W_per_m_K2_s": {"300 K": null, "600 K": null, "900 K": null}, "doping_at_that_power_factor_per_cm3": {"300 K": null, "600 K": null, "900 K": null}, "seebeck_coefficient_at_that_power_factor_microvolt_per_K": {"300 K": null, "600 K": null, "900 K": null}, "gap_of_these_bands_eV": 5.9}, "structure": {"cell": {"a": 9.128, "c": 8.757}, "sites": [["Ba", "2a", 0, 0, 0], ["Ba", "2b", "1/3", "2/3", 0.0172], ["Ba", "2b", "1/3", "2/3", 0.5247], ["Mg", "6c", 0.0124, 0.3317, 0.2132], ["Si", "6c", 0.0116, 0.3398, 0.8179], ["O", "6c", 0.0619, 0.3498, 0.9982], ["O", "6c", 0.0908, 0.236, 0.7326], ["O", "6c", 0.0939, 0.5343, 0.7568], ["O", "6c", 0.194, 0.7632, 0.3005]], "relaxed_in": "r²SCAN", "starting_structure": "a calculated one from the Materials Project"}, "ground_state": {"method": "r²SCAN", "program": "dft", "energy_above_hull_meV_per_atom": 22, "magnetic_order": "none"}, "notes_on_the_results": {"notes": ["The holes are so heavy that they may hop rather than move in bands, which the calculation assumes.", "The bands are r²SCAN's, corrected by a fit to HSE06's own levels at 20 k-points. Near the edges the fit misses a point that is left out of it by about 1 meV, on average.", "The bands have a gap of 5.90 eV, against a gap of 4.85 eV in r²SCAN with spin–orbit coupling.", "Within 0.3 eV of their top, the valence bands have maxima at M (one valley), at K (one valley, 0.02 eV lower), at A (one valley, 0.03 eV lower), at K (2 valleys, 0.04 eV lower) and further off at other points. Valleys with a barrier of under 15 meV between them count as one. Where two bands cross, the interpolation can make the crossing look like a valley.", "The sums count the calculated bands' states within 1.2 eV of the band edges, with BoltzTraP2's limit on the Fermi function's argument (fd._FD_XMAX) set to 60. For the second set, our script finds the mean squared velocity at each energy in bins of 0.005 meV, on up to eight randomly shifted k-meshes.", "BoltzTraP2 interpolated the bands from 55 k-points that symmetry leaves distinct, and misses further points near the edges by about 2 meV. The crystal's lattice planes lie up to 8.8 Å apart, so each k-point near a band edge was put on a line of 20 across the zone, at right angles to those planes. As a check, the sums were repeated with lines of half as many, and with a Fourier series that is smoother from one line to the next, each time with other random shifts. That changes the given tables of Seebeck coefficients and conductivities by 5% or less, with a coefficient's size taken as at least 86 μV/K and at most 500. Any that it changes by over 5%, or doesn't give, is null, as is an axis's coefficient wherever its conductivity is. So is any mass or power factor that rests on one, or itself changes by over 10%, or whose best doping isn't settled."]}, "run_times": {"this_property": ["r²SCAN+SOC single point with band energies, 3 runs (42 atoms, 3×3×3 k-mesh): from 29 s (bands at 4 k-points) to 99 s (bands at 38 k-points) on 16 vCPUs (AMD EPYC), summing to 3.0 min.", "Gaussian-process model of a hybrid's correction to the bands, 2 runs: 1 s each on 4 vCPUs (Intel Xeon).", "HSE06+SOC single point with band energies, 3 runs (42 atoms, 2×2×2 k-mesh, light settings): from 3.5 min to 6.0 min (both of those: bands at 5 k-points) on 32 vCPUs (AMD EPYC), summing to 15 min.", "r²SCAN+SOC single point with band energies (42 atoms, 3×3×3 k-mesh, bands at 43 k-points): 5.5 min on 16 vCPUs (Intel Xeon).", "BoltzTraP2, band interpolation and Boltzmann transport, 3 runs (42 atoms, 54 bands): from 51 s (30 irreducible k-points) to 69 s (55 irreducible k-points) on 4 vCPUs (Intel Xeon), summing to 2.9 min.", "BoltzTraP2, band interpolation and search for valleys (42 atoms, 54 bands, 18 irreducible k-points): 4 s on 4 vCPUs (Intel Xeon).", "Together these used 10 vCPU-hours."]}}